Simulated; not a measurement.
{"formula": "Yb", "space_group": "Fm-3m", "property": "sound speeds, the Debye temperature, and rough estimates of the thermal conductivity", "method": {"name": "Christoffel's equation for sound, starting from the crystal as relaxed in optB88-vdW", "program": "VASP 6.6.1", "run_in": "optB88-vdW", "by_quantity": ["Debye temperature, longitudinal speed of sound, transverse speed of sound: optB88-vdW, from the elastic constants"], "in_general": "The elastic constants, from strained cells in the ground state's own method, give the speeds and the Debye temperature. Cahill's model gives the conductivity of a glass, and Slack's formula a rough one for the crystal, with no scattering calculated and the anharmonicity guessed from Poisson's ratio. In our test on 51 measured crystals, with r²SCAN's elastic constants, Slack's was typically off by a factor of 2.6, either way. The ground state's own program gives the stresses. Our own scripts fit the elastic constants to them, and apply the published formulas."}, "values": {"longitudinal_sound_speed_of_a_polycrystal_in_km/s": 2.04, "shear_sound_speed_of_a_polycrystal_in_km/s": 1.13, "Debye_mean_of_the_sound_speeds_in_km/s": 1.12, "highest_sound_speed_in_any_direction_in_km/s": 2.57, "lowest_sound_speed_in_any_direction_in_km/s": 0.52, "acoustic_impedance_of_a_polycrystal_in_MRayl": 17.5, "Debye_temperature_from_the_elastic_constants_in_K": 103, "least_lattice_thermal_conductivity_at_300_K_by_Cahill's_model_in_W/(m_K)": 0.23, "lattice_thermal_conductivity_at_300_K_by_Slack's_formula_in_W/(m_K)": null}, "structure": {"cell": {"a": 5.117}, "sites": [["Yb", "4a", 0, 0, 0]], "relaxed_in": "optB88-vdW", "starting_structure": "a measured one from the Crystallography Open Database"}, "notes_on_the_results": {"notes": ["Sound, from the elastic constants by VASP's optB88-vdW: in a polycrystal 2.04 km/s lengthwise and 1.13 in shear, from a bulk modulus of 21.1 GPa, a shear modulus of 11.0 GPa and a density of 8.58 g/cm³. Its acoustic impedance is 17.5 MRayl.", "The three waves' speeds in km/s are 1.76, 1.76 and 1.68 along a. Over all directions they range from 0.52 to 2.57.", "Debye temperature: 103 K, from a mean speed of 1.12 km/s, which is over the single crystal's directions and weights the slowest waves most.", "Cahill's model gives 0.23 W/(m K) at 300 K for the conductivity that its lattice would have as a glass, which is roughly the least that it could have.", "In optB88-vdW it is a metal, whose electrons carry and scatter heat, so Slack's estimate is left out."]}, "run_times": {"this_calculation": ["The learned potential PET-OMat, finite-difference Hessian to precondition DFT's relaxation, 2 runs (1 atom): 1 s each on 4 vCPUs (AMD EPYC).", "VASP, optB88-vdW relaxation in a fixed cell for the elastic constants, 2 runs (1 atom, 23×23×23 k-mesh, 1 step): 2.5 to 3.0 min each on 16 vCPUs (Intel Xeon).", "Together these used 88 vCPU-minutes."]}}